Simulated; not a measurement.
{"formula": "Sc3Zr3MnSb2", "space_group": "P-62m", "property": "relaxed structure and formation energy", "method": {"name": "r²SCAN", "program": "dft", "known_error": "On magnetic metals in our tests, it missed measured formation enthalpies by 0.08 eV per atom and volumes by 2% on average. Its competing phases and elements may have used any of our builds. Put on one zero, their energies agreed within 0.13 meV per atom in nine of ten, but about one magnetic run in fifty ended in another state."}, "notes": ["A learned potential took the relaxation's first steps, and DFT finished it. No distortion of lower symmetry was looked for, except any that an order of spins or orbitals brings, so the crystal may be unstable against one.", "The values with spin–orbit coupling rest on a further run, with no atom moved and the spins started along c. All the others leave it out.", "The hull is built from a list of measured and predicted phases of these elements, in the same method. Most of those were relaxed by a learned potential and then loosely by DFT, which in a few left the potential's cell as it was.", "In our tests the cohesive energies of 22 transition metals missed by 0.4 eV per atom on average, and a compound carries its elements' errors in proportion.", "The states at the Fermi level are averaged over about 0.1 eV.", "Our list of phases has no other structure of this formula, so none was compared.", "r²SCAN can give a metal moments that are too large, or that the real one lacks, and can choose the wrong order."], "structure": {"cell": {"a": 7.686, "c": 3.966}, "sites": [["Sc", "3f", 0.3987, 0, 0], ["Zr", "3g", 0.765, 0, 0.5], ["Mn", "1a", 0, 0, 0], ["Sb", "2d", "1/3", "2/3", 0.5]], "relaxed_in": "r²SCAN", "before_relaxation": {"source": "a calculated one from the Open Quantum Materials Database", "space_group": "P-62m", "cell": {"a": 7.763, "c": 3.798}, "sites": [["Sc", "3f", 0.3956, 0, 0], ["Zr", "3g", 0.7638, 0, 0.5], ["Mn", "1a", 0, 0, 0], ["Sb", "2d", "1/3", "2/3", 0.5]]}}, "values": {"formation_energy_eV_per_atom": -0.566, "energy_above_hull_meV_per_atom": 43, "cohesive_energy_eV_per_atom": 4.73, "band_gap_eV": 0.0, "states_at_fermi_level_per_eV_per_atom": 0.9, "unenhanced_sommerfeld_coefficient_mJ_per_K2_per_mol_of_atoms": 2.12, "density_g_per_cm3": 5.79, "volume_Å3_per_atom": 22.54, "magnetic_order": "antiferromagnetic", "kind_of_order_is_decided_in_this_method": true, "net_moment_μB_per_formula_unit": 0.0, "formation_energy_with_spin_orbit_eV_per_atom": -0.566, "band_gap_with_spin_orbit_eV": 0.0, "states_at_fermi_level_with_spin_orbit_per_eV_per_atom": 0.9, "dimensions_of_bonding": 3, "is_polar": false, "nearest_neighbours_Å": {"Zr–Mn": 2.68, "Zr–Sb": 3.01, "Sc–Mn": 3.06}, "neighbours": {"Sc": "1 Mn at 3.06 Å, 4 Sb at 3.08 Å and 6 Zr (4 at 3.32 and 2 at 3.44 Å)", "Zr": "2 Mn at 2.68 Å (95° apart), 2 Sb at 3.01 Å, 2 Zr at 3.13 Å and 6 Sc (4 at 3.32 and 2 at 3.44 Å)", "Mn": "6 Zr at 2.68 Å and 3 Sc at 3.06 Å", "Sb": "3 Zr at 3.01 Å and 6 Sc at 3.08 Å"}, "shortest_distances_of_other_pairs_Å": {"Sc–Sc": 3.97, "Mn–Mn": 3.97, "Sb–Sb": 3.97}, "lowest_mixture_of_other_formulas": [{"formula": "ScZrSb", "space_group": "P4/nmm", "share_of_atoms": 0.389, "formation_energy_eV_per_atom": -0.843, "structure_is_from": "our own calculations"}, {"formula": "Sc2Sb", "space_group": "P4/nmm", "share_of_atoms": 0.278, "formation_energy_eV_per_atom": -0.899, "structure_is_from": "the Materials Project"}, {"formula": "ZrMn2", "space_group": "P6_3/mmc", "share_of_atoms": 0.167, "formation_energy_eV_per_atom": -0.171, "structure_is_from": "the Materials Project"}, {"formula": "ScZr8", "space_group": "P6/mmm", "share_of_atoms": 0.167, "formation_energy_eV_per_atom": -0.02, "structure_is_by_analogy": true}], "energy_above_that_mixture_meV_per_atom": 43}, "notes_on_the_results": {"notes": ["The formation energy is relative to hcp Sc (ferromagnetic in r²SCAN, unlike the real metal; the moments lower that metal by about 40 meV per Sc atom), ω-Zr (lower in r²SCAN than its usual form), antiferromagnetic δ-Mn (lower in r²SCAN than its usual form) and rhombohedral Sb."]}, "run_times": {"relaxation_and_ground_state": ["The learned potential PET-OMat, first guess at the structure, which DFT may not use (9 atoms): 9 s on 4 vCPUs (AMD EPYC).", "r²SCAN single point, 8 runs (9 atoms): from 14 s (225 k-points, light settings) to 59 s (624 k-points, spin-polarised) on 4 vCPUs (AMD EPYC), summing to 4.0 min.", "r²SCAN single point, 7 runs (spin-polarised): from 18 s (9 atoms, 637 k-points) to 1.9 min (18 atoms, 312 k-points) on 16 vCPUs (AMD EPYC), summing to 5.9 min.", "r²SCAN relaxation, 2 runs (spin-polarised): 31 s (9 atoms, 250 k-points, 7 steps) and 51 s (18 atoms, 120 k-points, 5 steps) on 16 vCPUs (AMD EPYC).", "r²SCAN single point with band energies (18 atoms, 312 k-points, bands at 124 k-points, spin-polarised): 2.0 min on 16 vCPUs (AMD EPYC).", "r²SCAN single point with density of states (18 atoms, 48 k-points, 384-point k-mesh for the density of states, spin-polarised): 39 s on 16 vCPUs (AMD EPYC).", "r²SCAN+SOC single point with density of states (18 atoms, 48 k-points, 384-point k-mesh for the density of states): 1.9 min on 16 vCPUs (AMD EPYC).", "Together these used 3.4 vCPU-hours."]}}